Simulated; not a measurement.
{"formula": "BiCoSe", "space_group": "P2_13", "property": "electric field gradients and quadrupole couplings", "method": {"name": "r²SCAN", "program": "dft", "known_error": "In our tests on 74 crystals, 83 quadrupole couplings of various elements lay typically 10% from the measured ones, and within 25% four times in five, though small ones can be far off."}, "notes": ["The gradients are for atoms at rest. Vzz is the tensor's principal value of largest size. A coupling is the size of eQVzz/h, for the isotope's tabulated quadrupole moment Q (Stone, IAEA, INDC(NDS)-0833, 2021, and for Bi arXiv:2503.19488). The gradients are calculated with harder PAW data than usual, which can change the gradients at elements other than Bi by about a tenth.", "Spin–orbit coupling is left out, which can move the gradients at and beside Bi. In our tests it moved some heavy elements' by next to nothing, and Bi's in Bi₂Se₃ by over half.", "The remaining notes are on the crystal's structure and ground state.", "Without spin–orbit coupling, the gap in r²SCAN of a compound of Pb, Bi or Po can be far wider than the real one, as it is in PbTe and Bi₂Te₃.", "With spin–orbit coupling a gap in r²SCAN is usually too narrow, so it needn't be nearer the real one than the gap without.", "r²SCAN puts the magnetic metals Cr, Fe and Co too low in energy beside many of their compounds, so this crystal's energy above the hull may be too high."], "caution": "The crystal's structure or ground state is in some doubt; see the notes after the results.", "structure": {"cell": {"a": 6.133}, "sites": [["Bi", "4a", 0.3658, 0.3658, 0.3658], ["Co", "4a", 0.0172, 0.0172, 0.0172], ["Se", "4a", 0.6257, 0.6257, 0.6257]], "relaxed_in": "r²SCAN", "starting_structure": "a calculated one from the Alexandria database"}, "values": {"sites": {"Bi": {"Vzz_1e21_V_per_m2": 97.0, "asymmetry": 0.0, "Vzz_axis": "along ⟨111⟩ (towards a neighbouring Se)", "isotope": "209Bi", "quadrupole_coupling_size_MHz": 990, "highest_NQR_line_MHz": 165}, "Co": {"Vzz_1e21_V_per_m2": -2.51, "asymmetry": 0.0, "isotope": "59Co", "quadrupole_coupling_size_MHz": 25.5, "highest_NQR_line_MHz": 5.46}, "Se": {"Vzz_1e21_V_per_m2": 3.06, "asymmetry": 0.0}}}, "ground_state": {"method": "r²SCAN", "program": "dft", "energy_above_hull_meV_per_atom": 115, "magnetic_order": "none"}, "notes_on_the_results": {"notes": ["Among the atoms of Bi, Vzz lies along 4 different directions.", "By Löwdin's projections, Bi's p orbital along the axis of Vzz holds 0.75 electrons, and the two across it 1.14 each on average. These counts move charge from anions to cations, so they compare only between sites with like neighbours, and to about 0.03 electron. In our tests such counts followed large changes of a gradient, but not always those of about 10%.", "The remaining notes are on the crystal's structure and ground state.", "Learned potentials relaxed some other structures of this formula and put them higher, and DFT didn't calculate them, so one may still be lower."]}, "run_times": {"this_property": ["r²SCAN single point with electric field gradients (12 atoms, 250 k-points, 800 eV cutoff): 61 s on 4 vCPUs (Intel Xeon).", "r²SCAN single point (12 atoms, 250 k-points): 29 s on 4 vCPUs (Intel Xeon).", "Together these used 6.0 vCPU-minutes."]}}